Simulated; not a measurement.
{"formula": "YOF", "space_group": "R-3m", "property": "point defect", "of": {"defect": "interstitial H"}, "method": {"name": "HSE06 supercell at one k-point, with the atoms relaxed from where r²SCAN left them after a search in PBEsol, and corrected for its size, with r²SCAN's changes of energy in a larger supercell of 132 atoms", "program": "VASP 6.6.1, with our DFT code for the band gap and the permittivities, and pydefect 0.10.1 for the correction", "known_error": "Hydrogen's levels were 0.09 eV from measured ones on average in eight semiconductors, though in wide gaps it came out deep where a shallow state is also seen; those tests had no larger supercell and no relaxation in the hybrid."}, "notes": ["Charges from +1 to −1 were calculated, in a supercell of 66 atoms whose images lie 10.0 Å apart. There, at one mean-value k-point, away from Γ, VASP relaxed 13 defect structures with PBEsol, and then, with r²SCAN, the best at each charge that the defect held. A relaxation stops, often at its first step in the second functional, once it is predicted to gain under 4 meV more in the first or 8 meV in the second, and that gain is counted. One that runs out of steps may have up to 50 meV left. The size correction (after Kumagai and Oba) uses a static permittivity of 11.7 to 12.5 by axis.", "Only its likeliest places were calculated, so a lower one may have been missed. Only the nearest neighbours are listed, so longer bonds may be left out.", "The remaining notes are on the crystal's structure and ground state.", "The gap in r²SCAN is typically 20 to 30% too narrow, by our tests."], "caution": "Some of these results are doubtful; see the notes after them.", "values": {"host_band_gap_eV": 6.64, "stable_charges": [1, -1], "transition_levels": [{"charges": "+1/-1", "above_valence_band_eV": 3.98, "below_conduction_band_eV": 2.66}]}, "structure": {"cell": {"a": 3.797, "c": 18.905}, "sites": [["Y", "6c", 0, 0, 0.2415], ["O", "6c", 0, 0, 0.1213], ["F", "6c", 0, 0, 0.3696]], "relaxed_in": "r²SCAN", "starting_structure": "a measured one from the Crystallography Open Database"}, "ground_state": {"method": "r²SCAN", "program": "our DFT code", "energy_above_hull_meV_per_atom": 0, "magnetic_order": "none"}, "notes_on_the_results": {"notes": ["VASP then relaxed the perfect cell and three of the defect's structures in HSE06, on the same lattice. The perfect cell's atoms moved by up to 0.01 Å, which gained 0.02 eV, and the defect's structures were given the same moves beforehand. The valence-band top is the perfect cell's highest level, moved by r²SCAN's step from its k-point to the true top, and the gap of 6.6 eV is HSE06's by our DFT code.", "With r²SCAN, VASP also relaxed the states that are stable or nearly so in a larger supercell, of 132 atoms whose images lie 12.8 Å apart, and corrected them likewise. That changed their energies by +0.02 eV at +1, 0.00 eV at 0 and 0.00 eV at −1. HSE06 wasn't run in that cell, and its energies at those charges are given the same changes.", "As the Fermi level rises through the gap, the defect's charge goes from +1 to −1. (+1/−1) lies 3.98 eV above the valence-band top and 2.66 eV below the conduction-band bottom. It takes more than one electron at once (negative U), and there the charge 0 lies 1.21 eV higher.", "Counting from the valence-band top, the study from r²SCAN's energies, in the same gap, has (+1/−1) at 3.88 eV.", "At a charge of +1, it has 1 O at 0.96 Å. At a charge of −1, it has 6 O at 2.46 Å, 6 Y at 2.51 Å and 2 F at 2.52 Å.", "The defect's own relaxation in HSE06 gained 0.01 eV at +1, 0.01 eV at 0 and 0.00 eV at −1.", "From H₂ gas at 1000 K and 1 bar, whatever else that would form, H⁺ costs −1.94 eV with the Fermi level at the valence-band top.", "HSE06 often makes so wide a gap too narrow, by a few tenths of an eV or, in the widest, by over 2 eV, so levels may lie further from one edge or both than is given, and one just inside the true gap may be missed."]}, "run_times": {"this_property": ["Our DFT code, r²SCAN single point (6 atoms, 108 k-points): 3 s on 4 vCPUs (AMD EPYC).", "Our DFT code, HSE06 single point with band energies (6 atoms, 64 k-points, bands at 4 k-points): 24 s on 16 vCPUs (Intel Xeon).", "Our DFT code, r²SCAN single point with band energies (6 atoms, 256 k-points, bands at 4 k-points): 3 s on 4 vCPUs (AMD EPYC).", "Our DFT code, r²SCAN DFPT Γ-point phonons, permittivity and Born charges with their ground state (6 atoms, 108 k-points, 108-point k-mesh for the density and further k-points of its own for the field's response): 9 s on 4 vCPUs (AMD EPYC).", "pydefect, finite-size charge corrections, 17 runs: 2 s each on 4 vCPUs (Intel Xeon), summing to 34 s.", "Its runs, timed or not, include those on the perfect crystal, and the semilocal search for the defect's structures."]}}